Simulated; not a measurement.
{"formula": "WTe2", "space_group": "P6_3/mmc", "property": "self-trapping of a carrier as a small polaron", "of": {"carrier": "electron"}, "method": {"name": "r²SCAN+rVV10 supercell at one k-point, searched from several distortions in PBEsol, with the carrier's self-interaction avoided by taking its energy from an orbital of the distorted, neutral cell and its forces from a run with a twentieth of it", "program": "VASP 6.6.1, with our DFT code for the permittivities", "known_error": "In 34 cases in oxides and halides, of which only three were free holes, it agreed with measurement on whether a carrier traps itself."}, "notes": ["A starting distortion around a single atom was calculated for W, and for no other element.", "The values leave out spin–orbit coupling.", "The remaining notes are on the crystal's structure and ground state.", "A real form can lie above another if it is made at high pressure or temperature. DFT can also misrank two forms, as r²SCAN puts rutile above anatase, and hcp Co above bcc.", "Without spin–orbit coupling, a narrow gap in r²SCAN+rVV10 of a compound of Sb, Te, Hg or Tl can be too wide as well as too narrow.", "With spin–orbit coupling a gap in r²SCAN+rVV10 is usually too narrow, so it needn't be nearer the real one than the gap without."], "caution": "The crystal's structure or ground state is in some doubt; see the notes after the results.", "values": {"trapping_energy_eV": 0.0}, "structure": {"cell": {"a": 3.539, "c": 14.212}, "sites": [["W", "2c", "1/3", "2/3", 0.25], ["Te", "4f", "1/3", "2/3", 0.6234]], "relaxed_in": "r²SCAN+rVV10", "starting_structure": "a calculated one from the Materials Project"}, "ground_state": {"method": "r²SCAN+rVV10", "program": "our DFT code", "energy_above_hull_meV_per_atom": 30, "magnetic_order": "none"}, "notes_on_the_results": {"notes": ["The supercell has 54 atoms, and its images lie 10.6 Å apart. In that cell, at one mean-value k-point, away from Γ, VASP relaxed two starting distortions with PBEsol, in which none bound the electron, and then the likeliest of them with r²SCAN+rVV10. In r²SCAN+rVV10, at that k-point, the undistorted cell's lowest empty orbital is 79% on W and 21% on Te, counting only what lies within spheres about the atoms, which would miss much of it if it is s-like.", "No self-trapped electron was found. From the likeliest starting structure it spread too far to count as localised in both functionals, even when the forces that it exerts on the atoms were artificially increased. So the trapping energy is given as 0. A large polaron, wider than the cell, isn't ruled out.", "The remaining notes are on the crystal's structure and ground state.", "The crystal lies 30 meV per atom above another structure of this formula, one from the Materials Project in space group Pmn2_1."]}, "run_times": {"this_property": ["Our DFT code, r²SCAN single point, 2 runs (6 atoms): 4 s (98 k-points) and 4 s (363 k-points) on 4 vCPUs (AMD EPYC 9R45).", "Our DFT code, r²SCAN single point with band energies, 3 runs (6 atoms, 98 k-points): from 4 s (bands at 24 k-points) to 6 s (bands at 14 k-points) on 4 vCPUs, summing to 16 s.", "Our DFT code, r²SCAN DFPT Γ-point phonons, permittivity and Born charges with their ground state (6 atoms, 243 k-points, further k-points of its own for the field's response): 71 s on 4 vCPUs (AMD EPYC 9R45)."]}}